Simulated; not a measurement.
{"material": "amorphous Si₀.₆Er₀.₄O₁.₈ on monolayer MoS₂", "family": "amorphous insulators on monolayer channels", "design": {"channel": "MoS2", "host": "Si", "guest": "Er", "share": 0.4, "nitrogen": 0}, "what": "one periodic stack of amorphous Si₀.₆Er₀.₄O₁.₈ and monolayer MoS₂, with two interfaces", "formula": "Er18Mo12H8O85S24Si27", "method": "A stack is periodic, with one perfect trigonal prismatic sheet of 12 formula units between the two faces of a film of the insulator. The film was melted and quenched alone by the learned potential PET-MAD, with every mass set to 25 u, and four hydrogens on each face, which extra anions balance (two H₂O in an oxide). Restraints kept it within 21 Å, the anions apart, and each hydrogen on an anion near its face. That potential, with D3's dispersion, laid the sheet on the film and set the stack's height. Then r²SCAN+rVV10 relaxed its atoms for up to about eight steps at Γ, and r²SCAN at one other k-point lined up the sheet and the film's middle by the potentials at their atoms. The insulator's edges are medians over 6 cells of the glass alone, which PET-MAD quenched and r²SCAN relaxed. They are from PBE0 with 1/ε∞ of exact exchange, in one snapshot of PET-MAD's zero-point and 300 K vibrations. The sheet is cut from the 2H crystal, as r²SCAN+rVV10 relaxes that. Its edges are the free sheet's in HSE06, each moved as spin–orbit coupling moves r²SCAN's. The code is our DFT code, but for the crystal, the spin–orbit shifts and the glass's ε∞, which are VASP's.", "check_against_measurements": {"summary": "This method failed its check, against 20 barriers for holes by photoemission on MoS₂ and WS₂ of one or more layers. A change of insulator was 1.31 eV off (root mean square), where 0.5 was allowed and predicting no change gives 1.28. The values were 1.0 eV off, and the worst, one each of TiO₂ and ZnO, 2.5 eV. Three changes of channel on silica were 0.95 eV off, against 0.57. Six conduction edges by internal photoemission were from 0.4 eV too low to 1.4 eV too high. These figures are from before hydrogen was tethered to the anions in the melt. The channel's gap, which the barrier for electrons subtracts, is unchecked, as are the density, the permittivity and the bonds.", "properties": {}}, "known_limit": "Where our DFT code holds a lanthanide's 4f shell in the core, it uses pslibrary's PAW files with an added f projector. That projector was set by agreement with VASP, so a repeat in VASP isn't wholly independent.", "caveats": ["The barriers rest on the dipoles of the film's faces, which the potential and the assumed amount of hydrogen set, and the standard errors leave that out. The potential feels no long-range field, and nothing keeps a film unpolarised. So a stack's barriers are for the film's middle, between faces whose own can differ by 2 eV. An insulator that is grown on a sheet may meet it quite differently, and its screening of the sheet's gap isn't included.", "A stack has a gap if r²SCAN gives it over 0.3 eV at its one k-point. The others are averaged in, and the mean is unsound if they are the majority.", "The learned potential treated Er as Y. DFT has Er with its 4f shell in the core, so the edges leave out any 4f levels.", "By our own rule, a cell is partly crystallised if its cations' strongest Bragg peak is over half a perfect crystal's. Glassy ones have 0.15 to 0.4 of it, and some lie between.", "The hybrid's gaps of these glasses can miss those of real films by about 2 eV either way. Silica's is 9.9 eV against a measured 8.9 (Afanas'ev and Stesmans, 2000).", "The quick quench leaves defects in some films, such as molecules of water, or silicon with under four anions."], "against_photoemission": "This very pair wasn't compared. In the check's SiO₂ on monolayer MoS₂, the insulator's conduction edge over the channel's valence edge is 1.41 eV above one group's measured value. In the check's SiO₂ on multilayer MoS₂, the insulator's conduction edge over the channel's valence edge is 0.97 eV above one group's measured value. This design may miss by another amount.", "this_stack": {"electron_barrier_ev": 3.539, "hole_barrier_ev": 1.856, "r2scan_gap_at_one_k_point_ev": 1.861}, "mean_of_all_stacks": {"electron_barrier_ev": 2.785, "hole_barrier_ev": 2.605, "percent_with_a_gap": 100.0}, "partly_crystallised": false, "strongest_bragg_peak_of_the_cations": 0.224, "closest_pair_across_without_hydrogen": {"atoms": "S–O", "angstrom": 3.12}, "hydrogens_on_no_anion": 0, "oxygens_with_two_or_more_hydrogens": 0, "silicons_with_under_four_anions": 0, "quench_ps": 14.7, "structure_from_learned_potential": {"lattice_angstrom": [[11.0, 0.0, 0.0], [-5.5, 9.526, 0.0], [0.0, 0.0, 26.832]], "sites_fractional": [["Mo", 0.172, 0.6711, 0.0531], ["S", 0.84, 0.3395, 0.9968], ["S", 0.8401, 0.3402, 0.1119], ["Mo", 0.3386, 0.0041, 0.0537], ["S", 0.0054, 0.6705, 0.9949], ["S", 0.0059, 0.6726, 0.111], ["Mo", 0.172, 0.1722, 0.053], ["S", 0.8373, 0.8376, 0.9946], ["S", 0.8381, 0.8369, 0.1107], ["Mo", 0.3382, 0.5046, 0.0531], ["S", 0.0047, 0.172, 0.9953], ["S", 0.0052, 0.1716, 0.1109], ["Mo", 0.5045, 0.8376, 0.0533], ["S", 0.1722, 0.5046, 0.9955], ["S", 0.1729, 0.5059, 0.1114], ["Mo", 0.5058, 0.3395, 0.0535], ["S", 0.1734, 0.0065, 0.9956], ["S", 0.1688, 0.0033, 0.1101], ["Mo", 0.6711, 0.6706, 0.0528], ["S", 0.3393, 0.3383, 0.995], ["S", 0.3383, 0.3385, 0.1111], ["Mo", 0.8378, 0.004, 0.0531], ["S", 0.5046, 0.6714, 0.9952], ["S", 0.5048, 0.6709, 0.1109], ["Mo", 0.6736, 0.1719, 0.0544], ["S", 0.3385, 0.8383, 0.9952], ["S", 0.3381, 0.8374, 0.1113], ["Mo", 0.8388, 0.5058, 0.0536], ["S", 0.508, 0.1724, 0.9973], ["S", 0.5053, 0.1727, 0.1116], ["Mo", 0.0041, 0.8368, 0.0523], ["S", 0.672, 0.5042, 0.9953], ["S", 0.6718, 0.5059, 0.1113], ["Mo", 0.0063, 0.3394, 0.0538], ["S", 0.6712, 0.0051, 0.9958], ["S", 0.6715, 0.0035, 0.1117], ["O", 0.1296, 0.7906, 0.7638], ["O", 0.4829, 0.3385, 0.6236], ["Si", 0.212, 0.5446, 0.7482], ["O", 0.7399, 0.9197, 0.4828], ["Er", 0.4205, 0.1032, 0.5891], ["O", 0.7013, 0.3543, 0.6741], ["O", 0.2844, 0.5211, 0.5074], ["O", 0.5735, 0.8173, 0.8064], ["O", 0.4294, 0.1569, 0.8857], ["O", 0.7058, 0.4463, 0.3631], ["O", 0.6803, 0.0969, 0.6998], ["O", 0.4513, 0.8986, 0.4715], ["O", 0.8153, 0.5546, 0.5902], ["Si", 0.4258, 0.8124, 0.8053], ["Si", 0.7134, 0.7931, 0.5193], ["Si", 0.0002, 0.7674, 0.7289], ["O", 0.0487, 0.444, 0.4554], ["O", 0.8582, 0.4602, 0.7856], ["O", 0.4958, 0.6481, 0.6264], ["O", 0.9586, 0.6637, 0.6798], ["O", 0.6292, 0.9199, 0.3962], ["O", 0.7536, 0.117, 0.6068], ["O", 0.7158, 0.8341, 0.5768], ["O", 0.201, 0.0796, 0.7912], ["O", 0.1375, 0.0794, 0.3986], ["O", 0.7737, 0.1622, 0.7942], ["O", 0.3207, 0.9008, 0.5479], ["O", 0.4084, 0.2051, 0.5086], ["Si", 0.6586, 0.761, 0.6309], ["O", 0.9955, 0.2729, 0.2665], ["Er", 0.9236, 0.6185, 0.343], ["Si", 0.5049, 0.3621, 0.7829], ["O", 0.5482, 0.6747, 0.5085], ["Si", 0.4237, 0.5763, 0.4699], ["Si", 0.7941, 0.5731, 0.5304], ["O", 0.4536, 0.9395, 0.7664], ["O", 0.4358, 0.1309, 0.6752], ["Si", 0.5826, 0.2926, 0.3811], ["O", 0.9669, 0.4036, 0.6542], ["Er", 0.2485, 0.9568, 0.3681], ["O", 0.2836, 0.6606, 0.7928], ["O", 0.1839, 0.7048, 0.4841], ["Si", 0.8145, 0.575, 0.8034], ["O", 0.9579, 0.4287, 0.3332], ["O", 0.487, 0.9319, 0.624], ["O", 0.9858, 0.9931, 0.5308], ["O", 0.6381, 0.2344, 0.5419], ["Er", 0.2707, 0.3167, 0.3897], ["Er", 0.5672, 0.0002, 0.315], ["Si", 0.6454, 0.0143, 0.647], ["O", 0.8575, 0.9109, 0.401], ["O", 0.1486, 0.5451, 0.262], ["Er", 0.7226, 0.9717, 0.753], ["Er", 0.2261, 0.1468, 0.8653], ["O", 0.3804, 0.8666, 0.855], ["Si", 0.2301, 0.709, 0.2772], ["O", 0.964, 0.5971, 0.4171], ["O", 0.1163, 0.9162, 0.8866], ["O", 0.1426, 0.6593, 0.6072], ["O", 0.3687, 0.0205, 0.2983], ["O", 0.9724, 0.0401, 0.2281], ["Si", 0.8847, 0.6841, 0.6309], ["O", 0.5082, 0.2146, 0.7829], ["Er", 0.8334, 0.3186, 0.7239], ["Er", 0.1684, 0.2619, 0.7699], ["O", 0.9036, 0.6497, 0.8523], ["O", 0.0676, 0.4057, 0.7678], ["Er", 0.8477, 0.3223, 0.5829], ["Er", 0.1303, 0.7427, 0.8468], ["O", 0.192, 0.4081, 0.3372], ["Si", 0.0384, 0.9807, 0.5851], ["Si", 0.9948, 0.9807, 0.3666], ["O", 0.0804, 0.231, 0.8477], ["O", 0.7457, 0.2347, 0.8875], ["O", 0.9133, 0.5373, 0.5099], ["Si", 0.7778, 0.9833, 0.4277], ["O", 0.4305, 0.4565, 0.4399], ["O", 0.2082, 0.0733, 0.5787], ["Si", 0.5383, 0.3021, 0.6747], ["O", 0.6417, 0.4591, 0.5112], ["O", 0.9907, 0.8185, 0.5988], ["Er", 0.1811, 0.0992, 0.4919], ["Si", 0.1245, 0.3837, 0.4962], ["O", 0.754, 0.6995, 0.6522], ["O", 0.3709, 0.3454, 0.8125], ["Si", 0.5741, 0.2924, 0.4998], ["Er", 0.9472, 0.3264, 0.8428], ["O", 0.2454, 0.8154, 0.2318], ["Si", 0.3432, 0.9855, 0.2399], ["O", 0.0219, 0.333, 0.5421], ["O", 0.18, 0.6149, 0.7011], ["Er", 0.847, 0.3248, 0.402], ["O", 0.0646, 0.9253, 0.7031], ["O", 0.9834, 0.036, 0.6317], ["Si", 0.2978, 0.8725, 0.4899], ["O", 0.8591, 0.1484, 0.4225], ["O", 0.6388, 0.1895, 0.3587], ["O", 0.3982, 0.7536, 0.2886], ["Si", 0.469, 0.8397, 0.4186], ["O", 0.6439, 0.4935, 0.806], ["O", 0.4136, 0.6751, 0.4256], ["Si", 0.9214, 0.1038, 0.274], ["Er", 0.358, 0.4253, 0.658], ["O", 0.9508, 0.0792, 0.7302], ["O", 0.8572, 0.7037, 0.7613], ["O", 0.152, 0.732, 0.3234], ["Er", 0.3524, 0.7207, 0.5852], ["O", 0.2873, 0.0747, 0.21], ["O", 0.2389, 0.9493, 0.4545], ["O", 0.8095, 0.7194, 0.512], ["O", 0.6775, 0.8868, 0.6682], ["O", 0.4173, 0.2318, 0.3741], ["O", 0.1539, 0.2758, 0.4648], ["O", 0.626, 0.2856, 0.442], ["O", 0.5084, 0.0327, 0.2262], ["O", 0.0131, 0.8531, 0.3461], ["O", 0.4963, 0.3801, 0.7202], ["O", 0.7566, 0.0318, 0.2823], ["O", 0.3083, 0.4799, 0.7316], ["O", 0.2286, 0.4943, 0.6235], ["Er", 0.3113, 0.0178, 0.7411], ["O", 0.0917, 0.5377, 0.8797], ["O", 0.3951, 0.8809, 0.3763], ["Si", 0.0335, 0.5831, 0.467], ["O", 0.1975, 0.2025, 0.6903], ["Si", 0.0448, 0.0615, 0.6877], ["O", 0.9964, 0.0814, 0.3229], ["Si", 0.1203, 0.54, 0.6466], ["Er", 0.5652, 0.1054, 0.8365], ["Si", 0.0766, 0.4116, 0.3014], ["H", 0.9562, 0.063, 0.195], ["H", 0.1935, 0.0577, 0.2166], ["H", 0.5369, 0.0092, 0.1955], ["H", 0.4011, 0.6808, 0.3078], ["H", 0.4293, 0.1245, 0.9191], ["H", 0.1764, 0.5418, 0.8917], ["H", 0.0148, 0.8667, 0.8888], ["H", 0.7319, 0.2788, 0.9162]]}, "structure_after_r2scan": {"lattice_angstrom": [[11.0, 0.0, 0.0], [-5.5, 9.526, 0.0], [0.0, 0.0, 26.832]], "sites_fractional": [["Mo", 0.1841, 0.7538, 0.0482], ["S", 0.8511, 0.4211, 0.9903], ["S", 0.8514, 0.4208, 0.1067], ["Mo", 0.3517, 0.0882, 0.0478], ["S", 0.0168, 0.7521, 0.9899], ["S", 0.0182, 0.7552, 0.1063], ["Mo", 0.1842, 0.2547, 0.0475], ["S", 0.8505, 0.9203, 0.9894], ["S", 0.8521, 0.9207, 0.1058], ["Mo", 0.3513, 0.5876, 0.0484], ["S", 0.0168, 0.2547, 0.9895], ["S", 0.0181, 0.2539, 0.1062], ["Mo", 0.5176, 0.92, 0.0483], ["S", 0.1852, 0.5877, 0.9903], ["S", 0.1845, 0.5875, 0.1066], ["Mo", 0.5181, 0.4206, 0.0483], ["S", 0.1853, 0.0888, 0.989], ["S", 0.1839, 0.088, 0.1053], ["Mo", 0.6843, 0.7537, 0.0481], ["S", 0.352, 0.4216, 0.9897], ["S", 0.3504, 0.4199, 0.1063], ["Mo", 0.8513, 0.0873, 0.048], ["S", 0.5177, 0.7537, 0.9899], ["S", 0.518, 0.7539, 0.1066], ["Mo", 0.6845, 0.2539, 0.0486], ["S", 0.351, 0.9203, 0.99], ["S", 0.3511, 0.9211, 0.1061], ["Mo", 0.851, 0.5874, 0.0485], ["S", 0.5198, 0.2554, 0.9902], ["S", 0.5172, 0.2535, 0.1066], ["Mo", 0.0181, 0.9207, 0.0473], ["S", 0.6847, 0.587, 0.99], ["S", 0.6842, 0.5874, 0.1065], ["Mo", 0.018, 0.421, 0.0483], ["S", 0.6836, 0.0864, 0.9904], ["S", 0.6845, 0.0865, 0.1067], ["O", 0.133, 0.7754, 0.7637], ["O", 0.4786, 0.3191, 0.6245], ["Si", 0.2124, 0.5253, 0.7481], ["O", 0.7342, 0.8996, 0.4851], ["Er", 0.4161, 0.0822, 0.5903], ["O", 0.6983, 0.3314, 0.6743], ["O", 0.2769, 0.4993, 0.5089], ["O", 0.5766, 0.8061, 0.804], ["O", 0.4199, 0.1195, 0.8845], ["O", 0.703, 0.4252, 0.3661], ["O", 0.6761, 0.0757, 0.7021], ["O", 0.4447, 0.8753, 0.4752], ["O", 0.8115, 0.5333, 0.592], ["Si", 0.4267, 0.7965, 0.8054], ["Si", 0.7064, 0.7714, 0.521], ["Si", 0.0028, 0.7511, 0.7288], ["O", 0.0417, 0.4194, 0.4574], ["O", 0.8586, 0.4406, 0.7829], ["O", 0.4938, 0.6297, 0.6292], ["O", 0.9602, 0.6457, 0.6803], ["O", 0.622, 0.9012, 0.3989], ["O", 0.7513, 0.0981, 0.6094], ["O", 0.7109, 0.8143, 0.5785], ["O", 0.1999, 0.0637, 0.7896], ["O", 0.1321, 0.0566, 0.4012], ["O", 0.7743, 0.1444, 0.7934], ["O", 0.3154, 0.8783, 0.5513], ["O", 0.4042, 0.1807, 0.5106], ["Si", 0.6573, 0.7425, 0.6329], ["O", 0.9872, 0.2481, 0.2719], ["Er", 0.9197, 0.5957, 0.3467], ["Si", 0.5068, 0.344, 0.7832], ["O", 0.5407, 0.6539, 0.5106], ["Si", 0.4163, 0.555, 0.4718], ["Si", 0.7876, 0.5508, 0.5324], ["O", 0.4461, 0.925, 0.7689], ["O", 0.4325, 0.1099, 0.6752], ["Si", 0.578, 0.272, 0.3842], ["O", 0.9633, 0.3813, 0.6547], ["Er", 0.2403, 0.9325, 0.3715], ["O", 0.2848, 0.644, 0.7921], ["O", 0.1767, 0.6817, 0.4867], ["Si", 0.8179, 0.556, 0.8024], ["O", 0.9528, 0.4081, 0.3375], ["O", 0.4842, 0.9091, 0.6258], ["O", 0.9861, 0.9731, 0.5313], ["O", 0.633, 0.2126, 0.5452], ["Er", 0.2653, 0.2914, 0.3939], ["Er", 0.5589, 0.9796, 0.3202], ["Si", 0.6422, 0.994, 0.649], ["O", 0.8504, 0.8933, 0.4027], ["O", 0.1486, 0.5196, 0.2679], ["Er", 0.7295, 0.9585, 0.7531], ["Er", 0.2262, 0.1267, 0.8625], ["O", 0.3822, 0.8441, 0.8568], ["Si", 0.2286, 0.6836, 0.2828], ["O", 0.9583, 0.5725, 0.4194], ["O", 0.1282, 0.8983, 0.8845], ["O", 0.141, 0.6348, 0.607], ["O", 0.3581, 0.9951, 0.3012], ["O", 0.9508, 0.0142, 0.2289], ["Si", 0.8835, 0.6645, 0.6319], ["O", 0.5099, 0.1966, 0.7832], ["Er", 0.8304, 0.2973, 0.723], ["Er", 0.171, 0.2454, 0.7695], ["O", 0.9105, 0.6308, 0.8508], ["O", 0.0678, 0.3853, 0.7673], ["Er", 0.8416, 0.2997, 0.5847], ["Er", 0.1345, 0.7224, 0.8442], ["O", 0.1818, 0.3787, 0.3435], ["Si", 0.0376, 0.9607, 0.5858], ["Si", 0.9892, 0.9565, 0.3695], ["O", 0.0819, 0.212, 0.8457], ["O", 0.7484, 0.2299, 0.8835], ["O", 0.9047, 0.5122, 0.5115], ["Si", 0.7715, 0.9653, 0.43], ["O", 0.4241, 0.4351, 0.442], ["O", 0.2074, 0.053, 0.5798], ["Si", 0.5356, 0.2816, 0.6747], ["O", 0.6344, 0.4365, 0.5139], ["O", 0.9887, 0.7979, 0.5992], ["Er", 0.1797, 0.078, 0.4937], ["Si", 0.1174, 0.3599, 0.4985], ["O", 0.7539, 0.6814, 0.6535], ["O", 0.3717, 0.3243, 0.8133], ["Si", 0.5701, 0.2702, 0.5026], ["Er", 0.9479, 0.3064, 0.8399], ["O", 0.2471, 0.7864, 0.2357], ["Si", 0.3386, 0.9569, 0.243], ["O", 0.0147, 0.3119, 0.5445], ["O", 0.1794, 0.5934, 0.7007], ["Er", 0.8402, 0.3058, 0.405], ["O", 0.0674, 0.9091, 0.7033], ["O", 0.9829, 0.0166, 0.6324], ["Si", 0.2906, 0.8493, 0.4932], ["O", 0.8518, 0.1306, 0.4252], ["O", 0.6342, 0.1691, 0.3615], ["O", 0.3968, 0.7321, 0.2959], ["Si", 0.4624, 0.8193, 0.4218], ["O", 0.6467, 0.4757, 0.8064], ["O", 0.4075, 0.6544, 0.4273], ["Si", 0.9107, 0.0785, 0.2778], ["Er", 0.3596, 0.4084, 0.6596], ["O", 0.9534, 0.0634, 0.7309], ["O", 0.8597, 0.6864, 0.7612], ["O", 0.1467, 0.7094, 0.3272], ["Er", 0.3513, 0.7016, 0.5879], ["O", 0.2815, 0.0376, 0.2084], ["O", 0.2328, 0.9266, 0.4573], ["O", 0.8023, 0.6972, 0.5138], ["O", 0.6785, 0.8692, 0.6704], ["O", 0.4122, 0.2101, 0.3778], ["O", 0.1492, 0.2517, 0.4679], ["O", 0.6243, 0.2652, 0.4449], ["O", 0.5064, 0.0094, 0.2315], ["O", 0.0073, 0.8262, 0.3519], ["O", 0.4954, 0.3607, 0.7208], ["O", 0.7473, 0.0087, 0.2891], ["O", 0.3096, 0.4602, 0.7328], ["O", 0.228, 0.4709, 0.6245], ["Er", 0.3114, 0.002, 0.7414], ["O", 0.0927, 0.5166, 0.8751], ["O", 0.3885, 0.8634, 0.3803], ["Si", 0.0274, 0.5587, 0.4696], ["O", 0.1992, 0.187, 0.6907], ["Si", 0.047, 0.0451, 0.6881], ["O", 0.9929, 0.0503, 0.3229], ["Si", 0.1181, 0.5154, 0.6465], ["Er", 0.567, 0.088, 0.8352], ["Si", 0.0701, 0.3861, 0.3069], ["H", 0.907, 0.0137, 0.1979], ["H", 0.1907, 0.0281, 0.2147], ["H", 0.5378, 0.9851, 0.2016], ["H", 0.4024, 0.6632, 0.3166], ["H", 0.3844, 0.0408, 0.9073], ["H", 0.1809, 0.5207, 0.8818], ["H", 0.0269, 0.8482, 0.8881], ["H", 0.7357, 0.2823, 0.9097]]}, "definitions": "The barrier for holes is the channel's valence edge less the insulator's, and that for electrons is the insulator's conduction edge less the channel's. By our own rule, the glass's valence edge passes over one filled level for every 20 anions, which in oxides usually puts it 0.2 to 0.7 eV under the highest, and with nitrogen can put it further. Its conduction edge passes over up to as many empty levels that are spread over fewer than ten atoms.", "run_times": ["r²SCAN and HSE06 on the channel in our DFT code, 2 runs (3 to 12 atoms): 8 to 30 s each on 16 vCPUs (AMD EPYC, Intel Xeon).", "melt, quench and vibrations of the glass with PET-MAD, 6 runs (112 atoms): 2,034 to 2,403 s each on 4 vCPUs (AMD EPYC).", "r²SCAN relaxation of the glass in our DFT code, 6 runs (112 atoms): 150 to 847 s each on 16 vCPUs (AMD EPYC, Intel Xeon).", "levels of the glass in our DFT code, once with HSE06 and twice with dielectric-dependent PBE0, 6 runs (112 atoms): 226 to 433 s each on 16 vCPUs (AMD EPYC).", "melt and quench of the film with PET-MAD, 16 runs (138 atoms): 1,962 to 2,757 s each on 4 vCPUs (AMD EPYC).", "relaxation of the sheet on the film with PET-MAD and D3, 16 runs (174 atoms): 314 to 803 s each on 4 vCPUs (AMD EPYC, Intel Xeon).", "r²SCAN+rVV10 relaxation of the stack in our DFT code, 16 runs (174 atoms): 73 to 427 s each on 16 vCPUs (AMD EPYC, Intel Xeon)."]}